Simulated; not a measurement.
{"formula": "CaRh3ZnSi", "space_group": "P-6m2", "property": "relaxed structure and formation energy", "method": {"name": "r²SCAN", "program": "dft", "known_error": "On alloys and other crystals with few anions or none in our tests, it missed measured formation enthalpies by 0.05 eV per atom and volumes by 1.5% on average. Its competing phases and elements may have used any of our builds. Put on one zero, their energies agreed within 0.13 meV per atom in nine of ten, but about one magnetic run in fifty ended in another state."}, "notes": ["A learned potential took the relaxation's first steps, and DFT finished it. No distortion of lower symmetry was looked for, except any that an order of spins or orbitals brings, so the crystal may be unstable against one.", "The hull is built from a list of measured and predicted phases of these elements, in the same method. Most of those were relaxed by a learned potential and then loosely by DFT, which in a few left the potential's cell as it was.", "In our tests the cohesive energies of 22 transition metals missed by 0.4 eV per atom on average, and a compound carries its elements' errors in proportion.", "The states at the Fermi level are averaged over about 0.1 eV.", "The formation energy is relative to fcc Ca, fcc Rh, hcp Zn and diamond Si.", "Our list of phases has no other structure of this formula, so none was compared."], "values": {"formation_energy_eV_per_atom": -0.688, "energy_above_hull_meV_per_atom": 51, "cohesive_energy_eV_per_atom": 4.78, "band_gap_eV": 0.0, "states_at_fermi_level_per_eV_per_atom": 0.44, "unenhanced_sommerfeld_coefficient_mJ_per_K2_per_mol_of_atoms": 1.03, "density_g_per_cm3": 7.4, "volume_Å3_per_atom": 16.55, "magnetic_order": "none", "dimensions_of_bonding": 3, "is_polar": false, "nearest_neighbours_Å": {"Rh–Si": 2.4, "Rh–Zn": 2.46, "Ca–Zn": 3.26}, "neighbours": {"Ca": "3 Zn at 3.26 Å, 3 Si at 3.26 Å, 12 Rh at 3.35 Å and 2 Ca at 3.60 Å", "Rh": "2 Si at 2.40 Å, 2 Zn at 2.46 Å, 4 Rh (2 at 2.74 and 2 at 2.90 Å) and 4 Ca at 3.35 Å", "Zn": "6 Rh at 2.46 Å, 3 Ca at 3.26 Å and 3 Si at 3.26 Å", "Si": "6 Rh at 2.40 Å, 3 Ca at 3.26 Å and 3 Zn at 3.26 Å"}, "shortest_distances_of_other_pairs_Å": {"Zn–Zn": 3.6, "Si–Si": 3.6}, "lowest_mixture_of_other_formulas": [{"formula": "CaRh3Si2", "space_group": "Imma", "share_of_atoms": 0.429, "formation_energy_eV_per_atom": -0.993, "structure_is_from": "our own calculations"}, {"formula": "Ca2Rh3Zn", "space_group": "R-3m", "share_of_atoms": 0.286, "formation_energy_eV_per_atom": -0.503, "structure_is_from": "Alexandria"}, {"formula": "Rh6Zn5Si", "space_group": "Immm", "share_of_atoms": 0.286, "formation_energy_eV_per_atom": -0.595, "structure_is_by_analogy": true}], "energy_above_that_mixture_meV_per_atom": 51}, "structure": {"cell": {"a": 5.644, "c": 3.599}, "sites": [["Ca", "1a", 0, 0, 0], ["Rh", "3k", 0.5048, 0.4952, 0.5], ["Zn", "1c", "1/3", "2/3", 0], ["Si", "1e", "2/3", "1/3", 0]], "relaxed_in": "r²SCAN", "before_relaxation": {"source": "a calculated one from the Open Quantum Materials Database", "space_group": "P-6m2", "cell": {"a": 5.681, "c": 3.656}, "sites": [["Ca", "1a", 0, 0, 0], ["Rh", "3k", 0.5048, 0.4952, 0.5], ["Zn", "1c", "1/3", "2/3", 0], ["Si", "1e", "2/3", "1/3", 0]]}}, "notes_on_the_results": {"notes": ["No lower state came from starting with parallel spins."]}, "run_times": {"relaxation_and_ground_state": ["The learned potential PET-MAD, first guess at the structure, which DFT may not use (6 atoms): 12 s on 4 vCPUs (AMD EPYC).", "r²SCAN single point, 5 runs (6 atoms): from 11 s (112 k-points, spin-polarised) to 27 s (1,134 k-points) on 4 vCPUs (Intel Xeon), summing to 90 s.", "r²SCAN relaxation (6 atoms, 490 k-points, 6 steps): 19 s on 4 vCPUs (AMD EPYC).", "r²SCAN relaxation (6 atoms, 1,134 k-points, 6 steps): 17 s on 16 vCPUs (Intel Xeon).", "r²SCAN single point with band energies (6 atoms, 539 k-points, bands at 190 k-points): 25 s on 4 vCPUs (Intel Xeon).", "Together these used 14 vCPU-minutes."]}}